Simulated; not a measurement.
{"material": "amorphous In₅₀Hf₃₀Ga₂₀ oxide", "nominal_atomic_percent": {"Ga": 7.55, "Hf": 11.32, "In": 18.87, "O": 62.26}, "how_its_cells_were_made": "The learned potential PET-MAD-S 1.6 cooled 6 melts of about 98 atoms (starting temperature 3800 to 4500 K) at 87 to 250 K/ps, with its pressure corrected to DFT's, to 45% of their starting temperature, and then to 300 K in a few ps. VASP, in r²SCAN+rVV10 without spin, then relaxed each glass's atoms and volume at 0 K. Springs kept the hot anions from pairing. So fast a quench leaves more disorder than a real glass has, and the composition may really crystallise or unmix.", "cell": "Number 1 of 6. One cell's values scatter about the glass's.", "atoms_in_the_cell": {"Ga": 7, "Hf": 11, "In": 19, "O": 61}, "structure": {"method": "A learned potential's quench, last relaxed in r²SCAN+rVV10 by our DFT code.", "cubic_cell_side_angstrom": 10.817, "positions_angstrom": {"Ga": [[4.21, 7.22, 4.97], [6.7, 9.85, 7.83], [2.38, 3.28, 9.47], [4.64, 5.12, 9.58], [4.11, 9.81, 3.01], [5.6, 4.46, 6.44], [6.48, 7.04, 7.8]], "Hf": [[1.93, 4.76, 1.44], [10.04, 3.46, 3.97], [8.14, 8.98, 1.11], [4.76, 9.27, 10.53], [4.22, 1.59, 0.54], [9.4, 0.4, 3.86], [10.11, 6.63, 2.21], [9.43, 0.1, 9.7], [2.64, 4.09, 5.92], [1.57, 8.45, 0.35], [9.91, 3.74, 10.15]], "In": [[8.43, 4.54, 7.51], [4.12, 10.3, 5.92], [1.91, 10.72, 8.67], [7.46, 5.42, 0.63], [9.62, 9.73, 6.64], [0.99, 0.99, 0.94], [9.6, 7.13, 9.29], [4.88, 1.83, 8.16], [2.1, 1.7, 3.74], [4.93, 6.81, 1.92], [0.01, 2.29, 6.98], [7.43, 5.76, 4.18], [1.36, 8.98, 3.67], [10.4, 6.58, 5.58], [7.28, 1.77, 5.91], [7.66, 1.94, 1.27], [7.14, 8.88, 4.5], [1.46, 6.01, 8.34], [5.04, 3.71, 3.24]], "O": [[6.11, 8.62, 1.13], [9.4, 1.93, 5.42], [1.21, 6.57, 1.27], [8.84, 8.94, 9.98], [6.38, 5.11, 2.48], [6.74, 3.11, 7.5], [5.45, 10.16, 4.22], [8.09, 10.62, 5.36], [0.45, 10.24, 10.3], [10.24, 8.48, 1.47], [8.22, 9.99, 2.84], [0.82, 7.56, 9.5], [9.66, 5.59, 0.33], [4.13, 3.45, 7.08], [2.39, 1.47, 10.05], [2.8, 10.62, 4.21], [4.19, 5.38, 5.24], [4.36, 3.2, 9.85], [6.37, 3.42, 4.9], [5.09, 0.48, 9.83], [10.74, 10.0, 4.83], [3.52, 2.96, 4.42], [5.89, 8.63, 8.95], [3.39, 8.1, 3.44], [5.82, 7.27, 3.97], [7.05, 8.45, 6.67], [8.1, 7.07, 1.74], [0.03, 0.31, 7.79], [0.55, 7.09, 3.83], [1.58, 5.83, 6.31], [9.1, 4.99, 3.13], [5.58, 5.98, 0.01], [1.64, 3.42, 7.79], [2.64, 2.22, 1.72], [3.88, 8.32, 6.35], [9.65, 4.59, 5.71], [10.04, 1.76, 0.04], [0.19, 1.41, 2.97], [8.56, 2.17, 3.09], [0.75, 4.25, 2.87], [5.84, 0.42, 6.89], [7.78, 6.15, 8.87], [7.97, 3.52, 0.0], [3.72, 5.03, 2.15], [2.78, 5.2, 9.75], [7.05, 5.69, 6.28], [4.28, 10.59, 1.37], [3.17, 0.73, 7.27], [10.31, 5.19, 8.6], [2.89, 9.31, 9.72], [3.55, 7.89, 0.71], [9.4, 2.79, 8.4], [8.28, 10.74, 8.05], [5.12, 5.77, 7.94], [10.06, 7.82, 7.21], [1.03, 3.68, 10.75], [1.67, 9.93, 1.83], [7.94, 0.16, 0.3], [5.64, 2.32, 1.71], [1.03, 2.91, 5.22], [8.74, 7.42, 4.4]]}}, "density": {"method": "The volume that VASP's r²SCAN+rVV10 gave after the learned potential's quench.", "known_error": "It was 4% from the measured density (root mean square) in 45 oxide glasses and dense films.", "g_per_cm3": 7.36}, "thermal_conductivity": {"method": "Calculated by the harmonic theory of Allen and Feldman, in r²SCAN+rVV10 without spin, by our plane-wave PAW DFT code. That relaxed the cell's atoms again at its volume, to 0.003 eV/Å, and found its force constants by perturbation theory, at 500 eV and Γ. They were interpolated to 4×4×4 wavevectors, with the long-ranged forces of the Born charges. A mode's diffusivity sums its couplings to the others by the heat flux, and we gave that sum's delta function a Gaussian's standard deviation of 1.1 meV, which is four spacings of the lower half of the modes. The modes have Bose–Einstein statistics, and the structure is frozen at every temperature. Anharmonicity, the long free paths of sound waves, any electrons' heat and a film's interfaces are left out.", "known_error": "It usually reads low, and it failed its check on films. For about 55 bulk oxide glasses at room temperature, it gave a median 0.8 of the measured value, and 0.65 to 1.1 for eight in ten. About a quarter of those were measured as diffusivities, which we multiplied by our own heat capacities. For 19 oxide and nitride films the median was 0.8 too, but that range was 0.5 to 1.6, and it predicted the changes between one laboratory's films no better than assuming none. In–Zn and In–Ga–Zn oxides read 0.45 to 0.75, and no oxide of Hf or Zr could be checked. Other temperatures are nearly unchecked, and the cold values can be much lower still, as Si₃N₄'s was at 100 K.", "at_300_k_w_per_m_k": 0.776, "along_x_y_and_z_at_300_k_w_per_m_k": [0.821, 0.775, 0.732], "by_temperature_w_per_m_k": {"100 K": 0.424, "150 K": 0.56, "200 K": 0.658, "250 K": 0.727, "300 K": 0.776, "400 K": 0.836, "500 K": 0.869, "600 K": 0.889}}, "dielectric_response": {"method": "Perturbation theory in r²SCAN+rVV10 by our DFT code, on a shifted 2×2×2 mesh, with the ions' part from the harmonic modes at Γ. One soft mode can dominate that part in a cell.", "known_error": "These weren't themselves checked against measurements. In 356 oxide cells both constants were a median 2% above those of a method in VASP, whose static constant erred by about 25% against measured oxides. That one was 1.6 to 1.8 times too high for five of nine films with much La or Zr, and only 0.4 to 0.6 of the four highest measured constants, those of Nb₂O₅, SrTa₂O₆, LaLuO₃ and a bismuth borate.", "electronic_dielectric_constant": 4.17, "static_dielectric_constant": 16.5, "mean_born_charges_e": {"Ga": 2.98, "Hf": 4.8, "In": 3.31, "O": -2.24}}, "notes_on_the_results": {"remarks": ["1 of the 6 melts showed Bragg peaks at first, and ended amorphous only when cooled again, faster."]}, "run_times": ["r²SCAN+rVV10 relaxation, perturbation theory with a field and Allen–Feldman sums in our DFT code (98 atoms): 729 s on 16 vCPUs (AMD EPYC)."]}